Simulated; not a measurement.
{"formula": "Sr3Cr2O8", "space_group": "P-1", "property": "magnetic ordering temperature, exchange couplings and magnons", "method": {"name": "r²SCAN+U (U = 1 eV on Cr) fit to collinear orders' energies, with a classical Monte Carlo", "program": "The DFT code and UppASD 6.0.2", "known_error": "On oxides and fluorides with a U it was mostly too low, and came within a quarter of the measured ordering temperature for 7 of 9 in our first test but only 1 of 11 in a second, where it gave 0.1 to 2 times the measured one, and it was far too high for a ferromagnetic iodide."}, "notes": ["These values belong to the calculated collinear order, which may well not be the real one, and another order would have others.", "The couplings are from the energies of collinear orders, with the relaxed crystal held. 25 runs were made, in cells of up to 52 atoms. The k-meshes have 30 to 60 points.", "The Curie–Weiss temperature is much rougher than an ordering temperature, and can have the wrong sign where couplings compete.", "A coupling's neighbours are the number of such pairs that an atom of its first site has, on average.", "With the same couplings, quantum spins S would have mean-field and Curie–Weiss temperatures (S + 1)/S times as large as these classical ones.", "With a U the couplings and magnons may still be too strong. Classical spins order too low, which can hide that in the temperature.", "An element's sites are numbered as they come in the structure.", "The remaining notes are on the crystal's structure and ground state.", "r²SCAN+U can choose the wrong magnetic order, or give one to a crystal that really has none."], "caution": "Some of these results are doubtful; see the notes after them.", "values": {"curie_temperature_K": 17, "mean_field_temperature_K": 33, "curie_weiss_temperature_K": 33, "model_keeps_the_order": true, "magnon_bandwidth_meV": 34, "spin_wave_stiffness_meV_Å2": 25, "exchange_stiffness_pJ_per_m": 0.11, "mean_spins_with_what_they_induce_μB": {"Cr1": 1.0, "Cr2": 1.0}, "chief_couplings": [{"pair": "Cr1–Cr2", "distance_Å": 3.79, "neighbours": 1, "J_meV": 4.58}, {"pair": "Cr1–Cr2", "distance_Å": 4.33, "neighbours": 1, "J_meV": 0.5}, {"pair": "Cr1–Cr2", "distance_Å": 5.49, "neighbours": 1, "J_meV": 0.59}, {"pair": "Cr1–Cr2", "distance_Å": 5.55, "neighbours": 1, "J_meV": 0.93}, {"pair": "Cr1–Cr2", "distance_Å": 5.61, "neighbours": 1, "J_meV": 0.3}, {"pair": "Cr1–Cr2", "distance_Å": 5.68, "neighbours": 1, "J_meV": 0.48}, {"pair": "Cr1–Cr1", "distance_Å": 4.25, "neighbours": 1, "J_meV": -0.79}, {"pair": "Cr1–Cr1", "distance_Å": 4.41, "neighbours": 1, "J_meV": 0.58}, {"pair": "Cr1–Cr1", "distance_Å": 5.58, "neighbours": 2, "J_meV": 0.93}, {"pair": "Cr2–Cr2", "distance_Å": 5.58, "neighbours": 2, "J_meV": 0.72}, {"pair": "Cr2–Cr2", "distance_Å": 6.67, "neighbours": 1, "J_meV": -0.71}]}, "structure": {"cell": {"a": 5.575, "b": 7.423, "c": 9.314, "alpha": 69.55, "beta": 89.89, "gamma": 89.78}, "sites": [["Sr", "2i", 0.2051, 0.2482, 0.2522], ["Sr", "2i", 0.2474, 0.6605, 0.4447], ["Sr", "2i", 0.25, 0.8483, 0.0409], ["Cr", "2i", 0.2603, 0.0633, 0.6541], ["Cr", "2i", 0.2608, 0.4405, 0.8421], ["O", "2i", 0.0117, 0.0492, 0.7657], ["O", "2i", 0.0372, 0.4741, 0.7105], ["O", "2i", 0.2177, 0.6144, 0.9158], ["O", "2i", 0.2235, 0.8973, 0.5719], ["O", "2i", 0.2452, 0.2188, 0.9815], ["O", "2i", 0.2873, 0.286, 0.5177], ["O", "2i", 0.4666, 0.5498, 0.2415], ["O", "2i", 0.4925, 0.97, 0.2334]], "relaxed_in": "r²SCAN+U (U = 1 eV on Cr)", "starting_structure": "a calculated one from the Alexandria database"}, "ground_state": {"method": "r²SCAN+U", "program": "dft", "energy_above_hull_meV_per_atom": 0, "magnetic_order": "ferromagnetic", "kind_of_order_is_decided_in_this_method": false}, "notes_on_the_results": {"notes": ["They are fitted to E = −Σ J e·e over pairs of unit vectors, so a positive J favours parallel spins. There are 16 couplings, out to 6.7 Å, which take in those of longer bonds. Of the couplings, 5 are too small to tell from none, and taken as none. The fit has no separate term for one bond within that reach, at 6.74 Å, so its coupling is either missing or taken in by others. The fit misses the energies by 0.21 meV per spin, where those energies span 7.6 meV per spin. So large a misfit could hide weak couplings that matter, so the results are rough.", "All of one atom's couplings add up to: Cr1 +9.02, Cr2 +8.11 meV.", "In the model this order is stable against every small turn, so no spiral, canting or other order lies lower.", "The magnons are from linear spin-wave theory without anisotropy. Their stiffness is the geometric mean of three principal values that run from 4.9 to 71 meV Å².", "The remaining notes are on the crystal's structure and ground state.", "The magnetic order is undecided, since the lowest states are too close to rank with confidence.", "The gap depends on the order: in r²SCAN+U and on the same k-points, another state, with opposed spins and no net moment, has a gap that is 0.19 eV wider.", "In our tests on oxides of tetravalent or pentavalent Cr, so narrow a gap in r²SCAN with a U was typically a quarter of HSE06's. So it may be several times too narrow, though the only one that we could set against measurement was too wide."]}, "run_times": {"this_property": ["r²SCAN+U single point, 25 runs (spin-polarised): from 24 s (26 atoms, 60 k-points) to 2.5 min (52 atoms, 36 k-points) on 16 vCPUs, summing to 21 min.", "UppASD, classical Heisenberg Monte Carlo temperature scan with the model's ground state and spin waves (4 spins and 19 couplings per cell, supercells of some thousands of spins): 24 s on 16 vCPUs (AMD EPYC).", "Together these used 5.6 vCPU-hours."]}}